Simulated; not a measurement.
{"formula": "TmPO4", "space_group": "I4_1/amd", "property": "surface energy and band edges", "of": {"face": "(1 1 0)", "termination": "2 O, with TmP at 0.85 Å beneath it as cut"}, "method": {"name": "r²SCAN on a slab, with HSE06 for the band edges that are marked so", "program": "our DFT code", "known_error": "In our tests on ten faces, ionisation energies were on average 0.4 eV off in HSE06 and 0.8 in r²SCAN, and up to 1.1 and 1.7 too low (MgO), and seven faces' affinities 0.3 and 0.4 eV off on average, and up to 0.9 and 1.2; the surface energy is untested."}, "notes": ["The band edges are the crystal's own, and leave out the face's states in the gap.", "The cut breaks 14.0 Tm–O (2.26 Å) bonds per nm², for the two new faces together.", "The band edges leave out the 4f levels of Tm, which may really lie in the gap and set the ionisation energy or the affinity.", "The slab is bare and stoichiometric. A learned potential (PET-OMat) chose its cut and starting positions, from which r²SCAN relaxed it, with its middle held. A reconstruction may have been missed.", "The remaining notes are on the crystal's structure and ground state.", "Tm is calculated as trivalent, with its 4f electrons held in the core, so their moment and levels are left out. Its PAW file is pslibrary's, regenerated with an added f projector that was set by agreement with VASP.", "Tm's empty 4f level may really lie below the conduction band, and narrow the gap.", "The gap in r²SCAN is usually too narrow, unless a real 4f level lies inside it."], "caution": "Some of these results are doubtful; see the notes after them.", "structure": {"origin_choice": 2, "cell": {"a": 6.803, "c": 5.947}, "sites": [["Tm", "4a", 0, 0.75, 0.125], ["P", "4b", 0, 0.25, 0.375], ["O", "16h", 0, 0.0735, 0.2129]], "relaxed_in": "r²SCAN", "starting_structure": "a measured one from the Crystallography Open Database", "slab": {"atoms": 60, "thickness_A": 24.1, "surface_cell": {"a": 5.66, "b": 5.66, "gamma": 116.6}}}, "values": {"surface_energy_J_per_m2": 1.14, "ionisation_energy_eV": 8.34, "electron_affinity_eV": 1.35, "ionisation_energy_hse06_eV": 9.18, "electron_affinity_hse06_eV": 1.05, "gap_at_face_eV": 5.61, "filled_surface_states_above_valence_top_eV": 0.48, "empty_surface_states_below_conduction_bottom_eV": 0.89, "tensile_surface_stress_averaged_over_directions_N_per_m": 2.2, "outer_atoms_move_out_from_slab_middle_A": {"O": 0.05}}, "ground_state": {"method": "r²SCAN", "program": "our DFT code", "energy_above_hull_meV_per_atom": 0, "magnetic_order_without_4f_moments": "none"}, "notes_on_the_results": {"notes": ["The gap is wider than any in our tests, so the band edges may be off by more than in those.", "The remaining notes are on the crystal's structure and ground state.", "Learned potentials relaxed some other structures of this formula and put them higher, and DFT didn't calculate them, so one may still be lower."]}, "run_times": {"this_property": ["The learned potential PET-OMat, first guess at the structure, which DFT may not use (12 atoms): 6 s on 4 vCPUs (AMD EPYC).", "The learned potential PET-OMat, screening and relaxations of candidate slabs, 3 runs (at most 128 atoms): from 63 s (1 face) to 7.1 min (13 faces) on 16 vCPUs, summing to 9.6 min.", "Our DFT code, r²SCAN relaxation in a fixed cell, 6 runs (9 k-points, cell with vacuum): from 6 s (36 atoms, 6 steps) to 24 s (60 atoms, 6 steps) on 16 vCPUs, summing to 84 s.", "Our DFT code, r²SCAN single point, 7 runs: from 9 s (12 atoms, 80 k-points) to 39 s (36 atoms, 12 k-points, cell with vacuum) on 4 vCPUs (Intel Xeon), summing to 2.5 min.", "Our DFT code, r²SCAN single point, 5 runs (cell with vacuum): from 12 s (36 atoms, 16 k-points) to 29 s (60 atoms, 16 k-points) on 16 vCPUs (Intel Xeon), summing to 1.7 min.", "Our DFT code, r²SCAN single point with band energies, 3 runs (60 atoms, cell with vacuum): from 28 s (16 k-points, bands at 24 k-points) to 67 s (16 k-points, bands at 38 k-points) on 16 vCPUs (Intel Xeon), summing to 2.7 min.", "Our DFT code, r²SCAN single point with band energies, 2 runs (12 atoms, bands at 1 k-point): 9 s (32 k-points) and 9 s (45 k-points) on 4 vCPUs (Intel Xeon).", "Our DFT code, HSE06 single point with band energies (12 atoms, 32 k-points, bands at 1 k-point): 15 s on 16 vCPUs (AMD EPYC).", "Our DFT code, HSE06 single point, 3 runs (36 atoms, cell with vacuum): from 2.4 min (6 k-points) to 6.4 min (9 k-points) on 16 vCPUs (Intel Xeon), summing to 12 min.", "Together these used 7.6 vCPU-hours.", "These runs were for 3 cuts of its faces together."]}}